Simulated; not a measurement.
{"formula": "MgMn2O4", "space_group": "I4_1/amd", "property": "a calculation that gave no result", "of": {"calculation": "magnetocrystalline anisotropy", "settings": {"functional": "r2SCAN", "self-consistent": false}}, "method": {"name": "magnetocrystalline anisotropy, for the crystal as relaxed in r²SCAN+U (U = 1.7 eV on Mn)", "program": "dft"}, "notes": ["The remaining notes are on the crystal's structure and ground state.", "In our tests on oxides, the gap in r²SCAN with a U missed measured ones by 0.5 eV on average, and was about as often too wide as too narrow.", "r²SCAN+U can choose the wrong magnetic order, or give one to a crystal that really has none."], "caution": "The crystal's structure or ground state is in some doubt; see the notes after the results.", "structure": {"origin_choice": 2, "cell": {"a": 5.727, "c": 9.333}, "sites": [["Mg", "4a", 0, 0.75, 0.125], ["Mn", "8d", 0, 0, 0.5], ["O", "16h", 0, 0.0242, 0.2538]], "relaxed_in": "r²SCAN+U (U = 1.7 eV on Mn)", "starting_structure": "a measured one from the Crystallography Open Database"}, "ground_state": {"method": "r²SCAN+U", "program": "dft", "energy_above_hull_meV_per_atom": 0, "magnetic_order": "antiferromagnetic"}, "notes_on_the_results": {"notes": ["The anisotropy is not settled, since the spins' response to spin–orbit coupling comes out unstable. An unstable response may be the method's fault, or the calculated collinear order may be no minimum.", "The remaining notes are on the crystal's structure and ground state.", "In its magnetic order, a distortion strains the crystal by up to 0.4%, which is averaged out in the structure that is given."]}, "run_times": {"this_calculation": ["r²SCAN single point with force-theorem magnetic anisotropy, stopped by an error, 3 runs (14 atoms, 4×4×4 k-mesh, spin-polarised): 14 to 26 s each on 16 vCPUs (AMD EPYC), summing to 58 s."]}}